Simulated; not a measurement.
{"formula": "LaAuSn", "space_group": "F-43m", "property": "Bader charges", "method": {"name": "r²SCAN, with Bader's analysis of the density", "program": "our DFT code", "known_error": "In our tests on over 100 crystals, our DFT code's and VASP's mean charges of an element differed by 0.01 e in the median, and by about 0.3 e at most, in perchlorates, where our DFT code's match a calculation with all the electrons."}, "notes": ["A Bader charge is not an oxidation state: in a salt it's usually smaller, and in an alloy it also counts how the atoms share the space.", "Our own script averages the atoms' charges, and gives any maximum of the density on a bond between two like atoms of a non-metal or metalloid to those atoms.", "The values leave out spin–orbit coupling.", "The remaining notes are on the crystal's structure and ground state.", "The ground state's two gaps alone don't show whether spin–orbit coupling has inverted the bands.", "In an intermetallic compound, boride, carbide or silicide of a transition metal, the gap in r²SCAN can be too wide as well as too narrow.", "With spin–orbit coupling a gap in r²SCAN is usually too narrow, unless the bands are inverted, so it needn't be nearer the real one than the gap without."], "structure": {"cell": {"a": 6.967}, "sites": [["La", "4a", 0, 0, 0], ["Au", "4c", 0.25, 0.25, 0.25], ["Sn", "4b", 0.5, 0.5, 0.5]], "relaxed_in": "r²SCAN", "starting_structure": "a calculated one from the Open Quantum Materials Database"}, "values": {"mean_charges_e": {"La": 1.59, "Au": -1.29, "Sn": -0.31}, "mean_basin_volumes_Å3": {"La": 23.2, "Au": 28.9, "Sn": 32.4}}, "ground_state": {"method": "r²SCAN", "program": "our DFT code", "energy_above_hull_meV_per_atom": 0, "magnetic_order": "none"}, "run_times": {"this_property": ["Our DFT code, r²SCAN single point with Bader charges (3 atoms, 432 k-points): 6 s on 4 vCPUs (AMD EPYC)."]}}